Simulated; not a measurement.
{"formula": "Sc2S3", "space_group": "Fddd", "property": "vacancy", "of": {"defect": "Sc vacancy", "site": ["Sc", "16g", 0.125, 0.125, 0.0414], "charge": 0}, "method": {"name": "r²SCAN supercell, relaxed in a fixed cell", "program": "dft", "known_error": "In 25 pure metals the vacancy's energy was 0.3 eV from the measured one on average and up to 1.1 eV off, and five vacancies other than O's in compounds with a gap were 0.2 to 1.1 eV too low; no alloy or metallic compound was checked, and of magnetic compounds only two oxides, whose O vacancies were 0.3 and 0.9 eV too high."}, "notes": ["Those differ slightly, which adds to the error of any difference between the runs, and can by itself fail a check.", "It is in a supercell of 60 atoms that repeats every 10.4 Å.", "In the compound the chemical potential of Sc is at most its element's, and wherever it is lower, the vacancy costs less by as much.", "This functional tends to spread holes that may really be localised, with a distortion and a deep level, and no starting structure was made to localise a single one.", "Only the neutral defect was calculated, though in a crystal with a gap a charged one may cost less.", "An element's sites are numbered in the order in which the structure lists them.", "The remaining notes are on the crystal's structure and ground state.", "The gap in r²SCAN is typically 20 to 30% too narrow, by our tests."], "caution": "Some of these results are doubtful; see the notes after them.", "values": {"formation_energy_with_its_atom_put_in_its_element_eV": 8.29, "the_same_with_no_atom_moved_eV": 9.67, "element_as": "hcp Sc (space group P6_3/mmc, ferromagnetic in r²SCAN, unlike the real metal; the moments lower that metal by about 40 meV per Sc atom)", "change_of_net_moment_muB": null}, "structure": {"origin_choice": 2, "cell": {"a": 7.414, "b": 10.418, "c": 22.121}, "sites": [["Sc", "16g", 0.125, 0.125, 0.0414], ["Sc", "16g", 0.125, 0.125, 0.3775], ["S", "16e", 0.3654, 0.125, 0.125], ["S", "32h", 0.1166, 0.3702, 0.2056]], "relaxed_in": "r²SCAN", "starting_structure": "a calculated one from the Materials Project"}, "ground_state": {"method": "r²SCAN", "program": "dft", "energy_above_hull_meV_per_atom": 0, "magnetic_order": "none"}, "notes_on_the_results": {"notes": ["Of the sites that DFT relaxed, the cheapest is Sc1.", "Relaxing moves the nearest atoms: 6 S by between 0.67 Å inwards and 0.28 Å outwards. The only distance that shortens by 0.4 Å or more, to under 3.6 Å, is S–S, from 3.56 to 2.10 Å.", "It has no moment in this cell, where both spins share an odd number of electrons equally, though a lone vacancy would have at least one unpaired. The crystal's gap in r²SCAN is 1.38 eV, and the vacancy leaves 1.0 holes in the valence band or near it. Electrons or holes crowd the band of so small a cell, and an estimate of that, 0.10 eV, has been taken off the energy.", "A learned potential (PET-OMat) gave DFT its first guesses. It also pushed the atoms around this vacancy to look for other minima, and the lowest that it reached in that way led DFT to the form that counts. Such a search can miss a still lower one. Eight further starting structures for DFT had a new bond between two of the vacancy's anions. Those gave no clearly lower form. Also relaxed: Sc2 from a pushed guess, 0.12 eV higher (its largest move is S's 0.84 Å and its shortest new contact is S–S at 2.10 Å); Sc1 from a starting structure with bonded anions, 0.17 eV higher (its largest move is S's 0.95 Å and its shortest new contact is S–S at 2.10 Å); Sc1 from a starting structure with bonded anions, 0.38 eV higher (its largest move is S's 1.84 Å and its shortest new contact is S–S at 2.06 Å); Sc2 from a starting structure with bonded anions, 0.60 eV higher; Sc2 from a starting structure with bonded anions, 0.65 eV higher; Sc2 from its first guess, 0.67 eV higher; Sc1 from its first guess, 0.84 eV higher; Sc1 from a starting structure with bonded anions, 1.23 eV higher."]}, "run_times": {"this_property": ["The learned potential PET-OMat, relaxations of a supercell with a vacancy (59 atoms, 2 defect positions): 61 s on 16 vCPUs (AMD EPYC).", "r²SCAN relaxation in a fixed cell, 18 runs (4 k-points): from 26 s (59 atoms, 6 steps) to 2.7 min (59 atoms, spin-polarised, 15 steps) on 16 vCPUs (Intel Xeon), summing to 16 min.", "r²SCAN single point, 26 runs (59 atoms): from 20 s to 2.4 min (both of those: 4 k-points, spin-polarised) on 16 vCPUs (Intel Xeon), summing to 25 min.", "r²SCAN single point, 4 runs: from 17 s (20 atoms, 12 k-points) to 91 s (59 atoms, 4 k-points) on 4 vCPUs (Intel Xeon), summing to 3.7 min.", "r²SCAN single point, 2 runs (59 atoms, 4 k-points, spin-polarised): 75 to 80 s each on 16 vCPUs (Intel Xeon).", "Together these used 12 vCPU-hours.", "Its runs, timed or not, include those on the perfect crystal, but not any shared ones behind its element's energy."]}}